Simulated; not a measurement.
{"formula": "Nb4V2C3S3", "space_group": "C2/c", "property": "altermagnetism and spin splitting", "method": {"name": "r²SCAN", "program": "dft", "known_error": "Its classing of a given order agreed with a second analysis for all 137 antiferromagnets in our tests, so it is as sure as the calculated order and structure."}, "notes": ["In the calculated order, spins are opposed in all of the V–V pairs at 2.76 Å and in none at 3.66 Å. The real crystal's pattern can be another.", "The remaining notes are on the crystal's structure and ground state.", "r²SCAN can give a metal moments that are too large, or that the real one lacks, and can choose the wrong order."], "values": {"is_altermagnet": false, "largest_spin_moment_within_a_sphere_μB": 1.05, "best_other_order_less_best_altermagnet_meV_per_magnetic_atom": -48}, "structure": {"cell": {"a": 9.805, "b": 5.667, "c": 11.784, "beta": 106.07}, "sites": [["Nb", "8f", 0.1149, 0.0829, 0.0967], ["Nb", "8f", 0.218, 0.0847, 0.4033], ["V", "8f", 0.0544, 0.4161, 0.9115], ["C", "4c", 0.25, 0.25, 0], ["C", "8f", 0.0804, 0.2589, 0.5], ["S", "4e", 0, 0.9006, 0.25], ["S", "8f", 0.1587, 0.4246, 0.2498]], "relaxed_in": "r²SCAN", "starting_structure": "a calculated one from the Open Quantum Materials Database"}, "ground_state": {"method": "r²SCAN", "program": "dft", "energy_above_hull_meV_per_atom": 89, "magnetic_order": "antiferromagnetic"}, "notes_on_the_results": {"notes": ["It isn't an altermagnet, since an inversion takes one spin's atoms to the other's, which makes the two spins' bands the same at every k-point. Of the orders that were searched, the best altermagnet lies 48 meV per V higher. That compares the best order of each sort on the structure and k-points of the search's rougher runs, and so leaves out what each gains by relaxing."]}}